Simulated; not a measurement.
{"formula": "CoPd3", "space_group": "Pm-3m", "property": "orbital make-up of the electronic states", "method": {"name": "r²SCAN, with Löwdin's projections of the states", "program": "our DFT code", "known_error": "In our tests on 61 crystals, our DFT code and VASP agreed within 0.05 eV on a centre and 1 point on a share nine times in ten, but another choice of orbitals often changes a share by 10 to 60% of itself, and typically moves a centre by 0.1 eV, or by 0.3 for an early metal's d and 0.7 for a metal's p."}, "notes": ["Our DFT code projects the states on free atoms' orbitals, made orthogonal by Löwdin's method, and our own script averages over energy, so counts and shares are approximate.", "A shell's centre is the mean energy of the middle 80% of its filled states, over all its element's atoms, and its marks are the means around their 10% and 90% points. Its count includes its share of the bonds, so a formally empty shell has one too.", "Energies are from the Fermi level, and states are counted down to −12 eV. A shell may have gaps between its marks, so its centre is a mean and needn't be a level. Weight in a distant band can pull a mark far out, and the centre too.", "Densities of states are of both spins, and are converged to about 5%, except beside narrow peaks and in dips. Those at the Fermi level are averaged over about 0.1 eV, so beside a steep edge they take in its tail.", "The rest of the states lies in shells that aren't named, such as most elements' outer s, or in no orbital, as between the atoms. Most metals' empty p shells aren't projected on, so their neighbours' counts and shares take in part of that weight.", "The remaining notes are on the crystal's structure and ground state.", "r²SCAN puts the magnetic metals Cr, Fe and Co too low in energy beside many of their compounds, so one that has been made can seem unstable, most of all where that element is among its competing phases.", "r²SCAN can give a metal moments that are too large, or that the real one lacks, and can choose the wrong order."], "caution": "The crystal's structure or ground state is in some doubt; see the notes after the results.", "values": {"filled_shells": {"Co 3d": {"electrons_per_atom": 7.5, "centre_eV": -2.63, "lower_mark_eV": -4.7, "upper_mark_eV": -0.6}, "Pd 4d": {"electrons_per_atom": 9.3, "centre_eV": -2.86, "lower_mark_eV": -4.9, "upper_mark_eV": -0.9}}, "states_at_the_fermi_level_per_eV_per_atom": 0.84, "mean_states_per_eV_per_atom_in_ranges_from_the_fermi_level": {"−1.5 to 0 eV": 1.51, "−0.3 to 0 eV": 1.02, "0 to 0.3 eV": 0.65, "0 to 1.5 eV": 0.69}, "shares_at_the_fermi_level_percent": {"Pd 4d": 67, "Co 3d": 19, "the rest": 14}, "states_at_the_fermi_level_per_eV_per_atom_of_its_element": {"Co 3d": 0.64, "Pd 4d": 0.76}}, "structure": {"cell": {"a": 3.847}, "sites": [["Co", "1a", 0, 0, 0], ["Pd", "3c", 0, 0.5, 0.5]], "relaxed_in": "r²SCAN", "starting_structure": "a calculated one from the Materials Project"}, "ground_state": {"method": "r²SCAN", "program": "our DFT code", "energy_above_hull_meV_per_atom": 30, "magnetic_order": "ferromagnetic"}, "notes_on_the_results": {"notes": ["Within 1.5 eV of the Fermi level the density of states, per eV and atom and averaged over about 0.1 eV, is highest (2.39) at −1.40 eV. Within 1.5 eV of the Fermi level it is lowest (0.41) at +0.45 eV.", "The remaining notes are on the crystal's structure and ground state.", "Another structure of this formula, one from Alexandria in space group P4/mmm, lies 25 meV per atom below the crystal."]}, "run_times": {"this_property": ["Our DFT code, r²SCAN single point with density of states, 2 runs (4 atoms, 17×17×17 k-mesh for the density of states, spin-polarised): 27 s (9×9×9 k-mesh) and 61 s (14×14×14 k-mesh) on 4 vCPUs (AMD EPYC)."]}}